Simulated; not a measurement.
{"formula": "KNaGa2Br8", "space_group": "R-3", "property": "relaxed structure and formation energy", "method": {"name": "r²SCAN+rVV10", "program": "dft"}, "notes": ["A learned potential took the relaxation's first steps, and DFT finished it. No distortion of lower symmetry was looked for, except any that an order of spins or orbitals brings, so the crystal may be unstable against one.", "The hull is built from a list of measured and predicted phases of these elements, in the same method. Most of those were relaxed by a learned potential and then loosely by DFT, which in a few left the potential's cell as it was.", "A label such as Br1 counts that element's sites, in the structure's order.", "The formation energy is relative to bcc K, bcc Na, α-Ga and solid Br₂.", "Our list of phases has no other structure of this formula, so none was compared.", "The gap of a halide in r²SCAN+rVV10 is typically 25 to 35% too narrow, by our tests."], "values": {"formation_energy_eV_per_atom": -1.292, "energy_above_hull_meV_per_atom": 7, "cohesive_energy_eV_per_atom": 2.96, "band_gap_eV": 4.05, "gap_is_direct": true, "least_direct_gap_eV": 4.05, "density_g_per_cm3": 3.74, "volume_Å3_per_atom": 31.12, "magnetic_order": "none", "dimensions_of_bonding": 3, "is_polar": false, "nearest_neighbours_Å": {"Ga–Br": 2.33, "Na–Br": 2.96, "K–Br": 3.7}, "neighbours": {"K": "12 Br (6 at 3.70 and 6 at 3.89 Å) [KBr₁₂ cuboctahedron]", "Na": "6 Br at 2.96 Å [NaBr₆ octahedron]", "Ga": "4 Br (1 at 2.33 and 3 at 2.34 Å) [GaBr₄ tetrahedron]", "Br1": "1 Ga at 2.33 Å and 3 K at 3.89 Å", "Br2": "1 Ga at 2.34 Å, 1 Na at 2.96 Å and 1 K at 3.70 Å"}, "lowest_mixture_of_other_formulas": [{"formula": "KGaBr4", "space_group": "R3c", "share_of_atoms": 0.5, "formation_energy_eV_per_atom": -1.351, "structure_is_from": "the Materials Project"}, {"formula": "NaGaBr4", "space_group": "Pnma", "share_of_atoms": 0.5, "formation_energy_eV_per_atom": -1.247, "structure_is_from": "the Materials Project"}], "energy_above_that_mixture_meV_per_atom": 7}, "structure": {"cell": {"a": 6.733, "c": 28.533}, "sites": [["K", "3a", 0, 0, 0], ["Na", "3b", 0, 0, 0.5], ["Ga", "6c", 0, 0, 0.2527], ["Br", "6c", 0, 0, 0.3342], ["Br", "18f", 0.0103, 0.3615, 0.5605]], "relaxed_in": "r²SCAN+rVV10", "before_relaxation": {"source": "a calculated one from the Alexandria database", "space_group": "R-3", "cell": {"a": 6.949, "c": 29.997}, "sites": [["K", "3a", 0, 0, 0], ["Na", "3b", 0, 0, 0.5], ["Ga", "6c", 0, 0, 0.2521], ["Br", "6c", 0, 0, 0.3308], ["Br", "18f", 0.003, 0.3587, 0.5611]]}}, "notes_on_the_results": {"notes": ["Through its 6 Br, Na shares corners with 6 Ga. Through its 4 Br, Ga shares corners with 3 Na. That count leaves out K.", "No moments survive from a start with parallel spins.", "The band gap is direct, at Γ."], "on_the_method": {"known_error": "On compounds with a large volume per atom in our tests, it missed measured formation enthalpies by 0.06 eV per atom and volumes by 1.7% on average. Its competing phases and elements may have used any of our builds. Put on one zero, their energies agreed within 0.13 meV per atom in nine of ten, but about one magnetic run in fifty ended in another state."}}, "run_times": {"relaxation_and_ground_state": ["The learned potential PET-MAD, first guess at the structure, which DFT may not use (12 atoms): 10 s on 4 vCPUs (AMD EPYC).", "r²SCAN+rVV10 single point (12 atoms, 32 k-points, spin-polarised): 29 s on 4 vCPUs (Intel Xeon).", "r²SCAN+rVV10 relaxation, 2 runs (12 atoms): 9 s (108 k-points, 2 steps) and 10 s (32 k-points, 7 steps) on 16 vCPUs (Intel Xeon).", "r²SCAN+rVV10 single point with band energies, 2 runs (12 atoms, 32 k-points): 5 s (bands at 50 k-points) and 7 s (bands at 33 k-points) on 16 vCPUs.", "Together these used 11 vCPU-minutes."]}}